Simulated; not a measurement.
{"formula": "SeCl4", "space_group": "C2/c", "property": "relaxed structure and ground state", "method": {"name": "vdW-DF2", "program": "VASP 6.6.1", "in_general": "The crystal is relaxed with density functional theory in VASP, a plane-wave PAW code, using vdW-DF2, a nonlocal van der Waals functional, with spin. DFT starts from a learned potential's guess (PET-MAD or PET-OMat) where that lies near the starting structure, and from the starting structure too where the guess goes far. A few collinear magnetic orders are tried wherever a moment survives, and the relaxation keeps the starting symmetry unless such an order lowers it. All this is at 0 K, for perfectly ordered crystals, without zero-point energy, spin–orbit coupling or a Hubbard U. VASP gives the energies, forces and stresses, and our own optimiser moves the atoms and the cell, with the stress corrected for the finite cutoff."}, "values": {"volume_Å3_per_atom": 28.83, "density_g_per_cm3": 2.54, "formation_energy_eV_per_atom": -0.51, "band_gap_eV": 2.55, "least_direct_gap_eV": 2.57, "magnetic_order": "none"}, "structure": {"cell": {"a": 16.754, "b": 10.232, "c": 15.073, "beta": 116.78}, "sites": [["Se", "8f", 0.0024, 0.23, 0.394], ["Se", "8f", 0.1437, 0.4732, 0.82], ["Cl", "8f", 0.0011, 0.4921, 0.8745], ["Cl", "8f", 0.0009, 0.0079, 0.3756], ["Cl", "8f", 0.11, 0.2451, 0.0616], ["Cl", "8f", 0.1181, 0.2432, 0.5487], ["Cl", "8f", 0.1291, 0.2493, 0.8092], ["Cl", "8f", 0.1293, 0.2492, 0.3143], ["Cl", "8f", 0.2423, 0.4907, 0.7545], ["Cl", "8f", 0.2435, 0.4806, 0.9846]], "relaxed_in": "vdW-DF2", "starting_structure": "a measured one from the Crystallography Open Database", "before_relaxation": {"space_group": "C2/c", "cell": {"a": 16.548, "b": 9.81, "c": 15.029, "beta": 116.95}, "sites": [["Se", "8f", 0.0031, 0.2327, 0.3896], ["Se", "8f", 0.1404, 0.4714, 0.8175], ["Cl", "8f", 0.0012, 0.486, 0.8734], ["Cl", "8f", 0.0019, 0.0126, 0.3757], ["Cl", "8f", 0.1036, 0.2456, 0.0665], ["Cl", "8f", 0.114, 0.2448, 0.5376], ["Cl", "8f", 0.1299, 0.2492, 0.8092], ["Cl", "8f", 0.1309, 0.2475, 0.3143], ["Cl", "8f", 0.2363, 0.4841, 0.7573], ["Cl", "8f", 0.239, 0.4748, 0.9737]]}}, "measured": ["Measured at an unlisted temperature: a = 16.548 Å, b = 9.810 Å, c = 15.029 Å and β = 116.95° (Zeitschrift für Naturforschung B 36, 1516, 1981; COD 7221331). The relaxed volume is 6.1% larger. In the measured cell, the relaxed fractional coordinates put every atom within 0.16 Å of its measured place. One Se atom's 3 nearest Cl in the measured crystal lie at a mean of 2.16 Å, and in the relaxed one the same atoms lie at a mean of 2.28 Å. Either the calculation or the measurement may be at fault, since published coordinates are often much less sure than the cell."], "notes_on_the_results": {"notes": ["Relaxed SeCl₄: space group C2/c, 40 atoms in the primitive cell, 28.83 Å³ per atom, 2.54 g/cm³", "Neighbours: Se1 and Se2 have 6 Cl (3 at 2.27 to 2.30 and 3 at 2.85 to 2.92 Å) [SeCl₃ trigonal pyramid]. Cl1 has 3 Se (1 at 2.85 and 2 at 2.86 Å). Cl2, Cl3, Cl4, Cl5, Cl7 and Cl8 have 1 Se at 2.27 to 2.30 Å. Cl6 has 3 Se (1 at 2.85, 1 at 2.88 and 1 at 2.92 Å).", "The strongest bonds, judged by their lengths, form separate Se₄Cl₁₆ groups, and the shortest contact between those is Cl–Cl at 3.61 Å.", "Formation energy: −0.510 eV per atom, from trigonal Se (space group P3_121) and Cl₂ molecules.", "Magnetism: no moments survive from a start with parallel spins.", "Band gap (vdW-DF2): 2.55 eV, indirect, from a point near k = (0.89, 0.01, −0.76) to a point near k = (0.03, 0.43, 0). The least direct gap is 2.57 eV, at a point near k = (0.01, 0.46, 0.03). Here k is in the reciprocal axes of the conventional cell."]}, "run_times": {"this_calculation": ["The learned potential PET-MAD, first guess at the structure, which DFT may not use (40 atoms): 12 s on 4 vCPUs (AMD EPYC).", "VASP, vdW-DF2 single point (40 atoms, 9 k-points, spin-polarised, light settings): 3.3 min on 32 vCPUs (AMD EPYC).", "The learned potential PET-OMat, finite-difference Hessian to precondition DFT's relaxation, 2 runs (40 atoms): 14 to 15 s each on 4 vCPUs (AMD EPYC).", "VASP, vdW-DF2 relaxation, 2 runs (40 atoms): 10 min (18 k-points, 3 steps) and 22 min (9 k-points, 11 steps) on 32 vCPUs (Intel Xeon).", "VASP, vdW-DF2 single point with band energies (40 atoms, 15 k-points, bands at 143 k-points): 21 min on 32 vCPUs (Intel Xeon).", "Together these used 30 vCPU-hours."]}}